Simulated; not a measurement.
{"formula": "Ag2Pb3Se4", "space_group": "C2/m", "property": "electric field gradients and quadrupole couplings", "method": {"name": "r²SCAN+rVV10", "program": "dft", "known_error": "In our tests on 74 crystals, 83 quadrupole couplings of various elements lay typically 10% from the measured ones, and within 25% four times in five, though small ones can be far off."}, "notes": ["The gradients are for atoms at rest. Vzz is the tensor's principal value of largest size. A site's number counts its element's sites in the structure's order.", "Spin–orbit coupling is left out, which can move the gradients at and beside Pb. In our tests it moved some heavy elements' by next to nothing, and Bi's in Bi₂Se₃ by over half.", "We haven't compared a gradient at Pb1 and Pb2 with measurement, so the known error doesn't cover it.", "The remaining notes are on the crystal's structure and ground state.", "r²SCAN+rVV10 puts Cu's and Ag's filled d levels too high, so such a compound's gap is typically 0.6 to 1.1 eV too narrow, and can close.", "With spin–orbit coupling a gap in r²SCAN+rVV10 is usually too narrow, so it needn't be nearer the real one than the gap without."], "structure": {"cell": {"a": 14.188, "b": 4.295, "c": 9.437, "beta": 127.1}, "sites": [["Ag", "4i", 0.3159, 0, 0.6201], ["Pb", "2a", 0, 0, 0], ["Pb", "4i", 0.3722, 0, 0.2636], ["Se", "4i", 0.0687, 0, 0.3786], ["Se", "4i", 0.3174, 0, 0.9118]], "relaxed_in": "r²SCAN+rVV10", "starting_structure": "a calculated one from the Alexandria database"}, "values": {"sites": {"Ag": {"Vzz_1e21_V_per_m2": 3.51, "asymmetry": 0.37, "Vzz_axis": "at 89° to its shortest bond (to Se)"}, "Pb1": {"Vzz_1e21_V_per_m2": -9.02, "asymmetry": 0.12}, "Pb2": {"Vzz_1e21_V_per_m2": -8.75, "asymmetry": 0.23}, "Se1": {"Vzz_1e21_V_per_m2": -9.34, "asymmetry": 0.53}, "Se2": {"Vzz_1e21_V_per_m2": 2.98, "asymmetry": 0.02}}}, "ground_state": {"method": "r²SCAN+rVV10", "program": "dft", "energy_above_hull_meV_per_atom": 33, "magnetic_order": "none"}, "notes_on_the_results": {"notes": ["By Löwdin's projections, Ag's d orbitals hold 9.89 electrons, and dxy + dx²−y² − (dxz + dyz)/2 − dz² is 0.00, with z along the axis of Vzz. These counts move charge from anions to cations, so they compare only between sites with like neighbours, and to about 0.03 electron. A positive imbalance makes Vzz more positive, but uneven p orbitals, which aren't counted, often outweigh it."]}, "run_times": {"this_property": ["r²SCAN+rVV10 single point with electric field gradients (9 atoms, 200 k-points): 19 s on 16 vCPUs (Intel Xeon).", "r²SCAN+rVV10 single point (9 atoms, 200 k-points): 8 s on 16 vCPUs (AMD EPYC).", "Together these used 7.2 vCPU-minutes."]}}